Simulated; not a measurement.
{"formula": "CaPdAu", "space_group": "Imma", "property": "plasma frequency and Fermi velocity", "method": {"name": "r²SCAN", "program": "The DFT code and BoltzTraP2 26.3.1", "known_error": "In our tests on 28 metals, its plasma frequencies missed the measured ones by 13% in the median and were mostly too high, most of all in the magnets Fe and FeSn, at 1.7 and 2.6 times the measured."}, "notes": ["BoltzTraP2 interpolated the bands from 729 irreducible k-points. The sums over the Fermi surface are at 300 K, without spin–orbit coupling. The plasma frequency is Drude's, unscreened. All electrons are taken to have one mean free path λ, which isn't calculated. Correlations that make electrons heavier are left out."], "values": {"plasma_frequency_eV": 4.32, "rms_fermi_velocity_1e5_m_per_s": 7.11, "resistivity_times_mean_free_path_1e-16_ohm_m2": 19.6, "lowest_plasma_frequency_eV": 3.91, "highest_plasma_frequency_eV": 4.79, "resistivity_times_mean_free_path_along_best_axis_1e-16_ohm_m2": 17.0, "resistivity_times_mean_free_path_along_worst_axis_1e-16_ohm_m2": 22.2}, "structure": {"cell": {"a": 5.533, "b": 5.549, "c": 7.77}, "sites": [["Ca", "4e", 0, 0.25, 0.627], ["Pd", "4a", 0, 0, 0], ["Au", "4c", 0.25, 0.25, 0.25]], "relaxed_in": "r²SCAN", "starting_structure": "a calculated one from the Alexandria database"}, "ground_state": {"method": "r²SCAN", "program": "dft", "energy_above_hull_meV_per_atom": 2, "magnetic_order": "none"}, "notes_on_the_results": {"notes": ["The plasma frequency is 4.79 eV along a, 4.20 along c and 3.91 along b, with a root mean square of 4.32. On their own k-mesh, these sums have 0.28 states per eV and atom at the Fermi level.", "The resistivity times λ is 17.0 × 10⁻¹⁶ Ω m² along a, 20.3 along c and 22.2 along b, with a harmonic mean of 19.6."]}, "run_times": {"this_property": ["r²SCAN single point with band energies (6 atoms, 7×7×7 k-mesh, bands at 102 k-points): 16 s on 4 vCPUs (AMD EPYC).", "r²SCAN single point with band energies, 4 runs (6 atoms, 7×7×7 k-mesh): from 10 s to 11 s (both of those: bands at 320 k-points) on 16 vCPUs (AMD EPYC), summing to 43 s.", "BoltzTraP2, band interpolation and Boltzmann transport, 3 runs (6 atoms, 4 bands): from 8 s (280 irreducible k-points) to 9 s (102 irreducible k-points) on 4 vCPUs (AMD EPYC), summing to 25 s.", "Together these used 14 vCPU-minutes."]}}